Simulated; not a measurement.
{"formula": "Zn4B2S6O25", "space_group": "P-3", "property": "Bader charges", "method": {"name": "r²SCAN, with Bader's analysis of the density", "program": "our DFT code", "known_error": "In our tests on over 100 crystals, our DFT code's and VASP's mean charges of an element differed by 0.01 e in the median, and by about 0.3 e at most, in perchlorates, where our DFT code's match a calculation with all the electrons."}, "notes": ["Sites are numbered by element in the order of the structure's list, and are given only where an element's atoms differ by 0.05 e or more.", "A Bader charge is not an oxidation state: in a salt it's usually smaller, and in an alloy it also counts how the atoms share the space.", "Our own script averages the atoms' charges, and gives any maximum of the density on a bond between two like atoms of a non-metal or metalloid to those atoms.", "The remaining notes are on the crystal's structure and ground state.", "The gap in r²SCAN is typically 20 to 30% too narrow, by our tests."], "structure": {"cell": {"a": 8.004, "c": 7.501}, "sites": [["Zn", "2d", "1/3", "2/3", 0.0418], ["Zn", "2d", "1/3", "2/3", 0.4501], ["B", "2c", 0, 0, 0.1797], ["S", "6g", 0.0402, 0.3514, 0.7479], ["O", "1a", 0, 0, 0], ["O", "6g", 0.0596, 0.8664, 0.2613], ["O", "6g", 0.1187, 0.6035, 0.2466], ["O", "6g", 0.1571, 0.4187, 0.9096], ["O", "6g", 0.1524, 0.4268, 0.5854]], "relaxed_in": "r²SCAN", "starting_structure": "a calculated one from the Open Quantum Materials Database"}, "values": {"mean_charges_e": {"Zn": 1.51, "B": 2.47, "S": 4.12, "O": -1.43}, "charges_of_unlike_sites_e": {"O1": -1.65, "O2": -1.47, "O3": -1.4, "O4": -1.4, "O5": -1.41}, "mean_basin_volumes_Å3": {"Zn": 8.8, "B": 1.1, "S": 3.4, "O": 14.3}}, "ground_state": {"method": "r²SCAN", "program": "our DFT code", "energy_above_hull_meV_per_atom": 0, "magnetic_order": "none"}, "run_times": {"this_property": ["Our DFT code, r²SCAN single point with Bader charges (37 atoms, 5×5×5 k-mesh): 27 s on 16 vCPUs (AMD EPYC)."]}}